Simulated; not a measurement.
{"formula": "ZnAs2", "space_group": "P2_1/c", "property": "barrier to an atom's migration", "of": {"atom": "Zn", "mechanism": "interstitial", "path": "the easiest that leads in all three directions"}, "method": {"name": "r²SCAN in a supercell, on paths from nudged elastic bands in the learned potential PET-MAD", "program": "The DFT code, with UPET 0.3.1 and ASE 3.30 for the paths", "known_error": "For insulators' own interstitials we have compared only four barriers with measurements, and plain r²SCAN was 0.2 to 0.4 eV too low for F in three fluorites, and 0.06 for Ag in AgBr; the highest of those barriers is about 1.0 eV."}, "notes": ["The barrier is the least energy, above the lowest form of one isolated interstitial, at which the hops that were found join into one network in three directions. The energy to make the interstitial, its binding to other defects, and zero-point motion are left out.", "The supercell has 48 atoms and repeats every 10.9 Å, with the crystal's lattice held. The supercell is neutral, but its interstitial may pass charge to the crystal's bands, and a real one may be charged.", "The potential's own figures and the hops' lengths come from structures that the learned potential PET-MAD relaxed and DFT didn't. The potential was trained on r²SCAN.", "The limiting hop is that of DFT's path, and needn't be the one that sets the potential's own barrier.", "For such a defect a potential can be much farther from DFT than for a simple ion in a salt.", "The search follows a limited number of forms and hops, and can miss a lower path.", "Fixed settings of the search for hops, unless a run says otherwise: BFGS relaxes the defect's forms to 0.015 eV/Å or for 150 steps, whichever comes first. Each hop is first relaxed halfway along, in up to 5 of the roomiest ways past the atoms in between. Only hops that may bear on a barrier, and a few more, get a band, by one of those ways. Another way gets one only if its middle lies below that band's top, so a lower way can be missed. A band starts with 5 to 9 images between its ends, and has springs of 1 eV/Å² and the improved tangent. FIRE moves it to 0.3 eV/Å or for 25 steps, and then, with its top image climbing and looser limits for the others, to 0.04 eV/Å or for 80 steps. A band that passes a resting place is split there. A top image that hasn't settled is then moved on its own, by BFGS. A hop is given up if its ends relax to other places, if over 0.12 eV/Å is left on its top image, or if an atom jumps over 2.2 Å between images. In a larger cell BFGS relaxes each form and saddle to 0.01 eV/Å or for 110 steps, with a saddle kept from moving along its unstable mode, or along its band if none is found. It counts as lost there if its fastest atom's distance to one of its 4 nearest neighbours changes by over 0.3 Å. Any band still running 120 minutes into the search is stopped, and so is any relaxation at 180 minutes.", "Fixed settings of the denser bands in PET-MAD: up to 12 hops that still have no saddle, and may decide the easiest path or the barrier that was asked for, get such bands from two starts, and keep the lower. Those have 7 to 35 images between their ends, whatever number the run has set, and springs of 5 eV/Å². FIRE moves them whole for up to 250 steps, and only then do their top images climb, by BFGS. They are given up 220 minutes into the search, and in this potential the search's other two limits on time are 180 minutes longer than usual.", "Fixed settings of DFT's correction of a hop: it takes up to 10 quasi-Newton steps, which start from the potential's force constants and move no atom over 0.2 Å. They end once the next is predicted to change the energy by under 0.02 eV, or 0.06 after the last that is allowed, and that change is added. A saddle whose first forces reach 0.15 eV/Å (rms) is also tested by a step off it, if any step is left."], "caution": "Some of these results are doubtful; see the notes after them.", "values": {"barrier_in_all_three_directions_eV": 1.46, "hops_calculated_in_DFT": [{"between": "form B and form D", "length_Å": 3.02, "saddle_above_the_lowest_form_eV": 0.74}, {"between": "form A and form C", "length_Å": 5.03, "saddle_above_the_lowest_form_eV": 1.11}, {"between": "form A and form D", "atoms_move_by_Å": [2.82, 2.75], "saddle_above_the_lowest_form_eV": 1.26}, {"between": "form A and form C", "atoms_move_by_Å": [4.09, 2.75], "saddle_above_the_lowest_form_eV": 1.26}, {"between": "form A and form B", "atoms_move_by_Å": [3.42, 2.77], "saddle_above_the_lowest_form_eV": 1.26}, {"between": "form A and form B", "atoms_move_by_Å": [2.72, 2.61], "saddle_above_the_lowest_form_eV": 1.26}, {"between": "form A and form A", "atoms_move_by_Å": [3.42, 2.72], "saddle_above_the_lowest_form_eV": 1.26}, {"between": "form A and form A", "atoms_move_by_Å": [3.38, 2.72], "saddle_above_the_lowest_form_eV": 1.26}, {"between": "form A and form B", "atoms_move_by_Å": [3.38, 2.77], "saddle_above_the_lowest_form_eV": 1.29}, {"between": "form A and form A", "atoms_move_by_Å": [3.38, 2.75], "saddle_above_the_lowest_form_eV": 1.29}, {"between": "form A and form C", "atoms_move_by_Å": [4.09, 2.72], "saddle_above_the_lowest_form_eV": 1.3}, {"between": "form A and form C", "length_Å": 5.02, "saddle_above_the_lowest_form_eV": 1.32}, {"between": "form C and form D", "length_Å": 3.66, "direction": "along b", "saddle_above_the_lowest_form_eV": 1.33}, {"between": "form A and form A", "atoms_move_by_Å": [3.42, 2.75], "saddle_above_the_lowest_form_eV": 1.33}, {"between": "form A and form B", "atoms_move_by_Å": [2.75, 2.61], "saddle_above_the_lowest_form_eV": 1.33}, {"between": "form B and form C", "length_Å": 3.12, "saddle_above_the_lowest_form_eV": 1.38}, {"between": "form A and form A", "length_Å": 3.91, "saddle_above_the_lowest_form_eV": 1.42}, {"between": "form A and form A", "length_Å": 3.99, "saddle_above_the_lowest_form_eV": 1.44}, {"between": "form A and form D", "atoms_move_by_Å": [3.33, 2.33], "saddle_above_the_lowest_form_eV": 1.46}, {"between": "form C and form D", "atoms_move_by_Å": [2.83, 2.33], "saddle_above_the_lowest_form_eV": 1.46}, {"between": "form B and form D", "atoms_move_by_Å": [3.16, 2.33], "saddle_above_the_lowest_form_eV": 1.46}, {"between": "form B and form D", "atoms_move_by_Å": [3.01, 2.33], "saddle_above_the_lowest_form_eV": 1.51}, {"between": "form C and form D", "length_Å": 2.52, "saddle_above_the_lowest_form_eV": 1.54}, {"between": "form C and form C", "length_Å": 4.59, "saddle_above_the_lowest_form_eV": 1.54}, {"between": "form D and form D", "length_Å": 2.55, "saddle_above_the_lowest_form_eV": 1.63}, {"between": "form B and form C", "atoms_move_by_Å": [3.01, 2.41], "saddle_above_the_lowest_form_eV": 1.64}, {"between": "form C and form C", "atoms_move_by_Å": [2.8, 2.41], "saddle_above_the_lowest_form_eV": 1.64}, {"between": "form C and form D", "atoms_move_by_Å": [2.41, 2.33], "saddle_above_the_lowest_form_eV": 1.67}, {"between": "form C and form C", "length_Å": 2.54, "saddle_above_the_lowest_form_eV": 1.75}, {"between": "form B and form C", "atoms_move_by_Å": [3.16, 2.41], "saddle_above_the_lowest_form_eV": 1.8}], "energy_above_the_lowest_form_eV": {"form A": 0.0, "form B": 0.43}, "neighbours_of_the_atom_that_moves_farthest": {"at_the_limiting_saddle": "3 As at 2.40 to 2.53 Å and 2 Zn at 2.56 to 2.92 Å", "nearest_other_atom_there": "As at 3.34 Å", "nearest_As_there_had_they_not_moved": "2.34 to 2.44 Å"}, "by_the_learned_potential_alone": {"barrier_in_all_three_directions_without_size_correction_eV": 1.13, "energies_along_the_limiting_hop_without_size_correction_eV": [0.0, 0.16, 0.36, 0.37, 0.49, 0.75, 1.05, 1.25, 1.08, 0.83, 0.66], "limiting_hop_bows_by_Å": 2.0}}, "structure": {"cell": {"a": 9.274, "b": 7.69, "c": 8.015, "beta": 102.48}, "sites": [["Zn", "4e", 0.0817, 0.2493, 0.3946], ["Zn", "4e", 0.3888, 0.6002, 0.2232], ["As", "4e", 0.067, 0.7442, 0.8924], ["As", "4e", 0.2377, 0.5127, 0.4329], ["As", "4e", 0.2434, 0.5082, 0.9364], ["As", "4e", 0.3852, 0.5759, 0.7194]], "relaxed_in": "r²SCAN", "starting_structure": "a measured one from the Crystallography Open Database"}, "ground_state": {"method": "r²SCAN", "program": "dft", "energy_above_hull_meV_per_atom": 0, "magnetic_order": "none"}, "notes_on_the_results": {"notes": ["As the potential relaxes it in this supercell, without DFT, the interstitial can rest in several forms. Form A is at (0.45, 0.25, 0.49), with 2 Zn at 2.71 to 2.74 Å and 4 As at 2.75 to 2.91 Å. Form B, which is 0.37 eV higher, is at (0.34, 0.27, 0.22), with 6 As at 2.77 to 3.20 Å and 4 Zn at 2.77 to 3.11 Å. Form C, which is 0.65 eV higher, is at (0.09, 0.99, 0.15), with 3 Zn at 2.49 to 2.88 Å and 7 As at 2.56 to 2.97 Å. Form D, which is 0.66 eV higher, is at (0.08, 0.52, 0.15), with 2 Zn at 2.47 to 2.86 Å and 5 As at 2.56 to 2.75 Å.", "The path passes a resting place that DFT didn't calculate, and that the potential, on a structure that it alone relaxed, puts within 0.20 eV of the lowest form. If DFT had it lower than that form, the barrier would be higher by the difference. As the potential relaxes it, the path of the 1.46 eV hop bows 2.0 Å, so there may be other ways between its ends, which weren't followed.", "The barrier isn't corrected for the strain between the defect and its periodic copies, which is often worth 0.1 eV. The potential's correction, from a cell of 288 atoms (18.8 Å), wasn't applied, since the potential misses r²SCAN's energy for a form or saddle here by over 0.2 eV. The potential's own barrier is about the same in both cells, at 1.13 and 1.08 eV.", "The interstitial and the saddle were both started with a spin, and ended with none.", "On the potential's interstitial and saddle, r²SCAN found forces of 0.12 eV/Å (rms). Relaxing them in r²SCAN moved atoms by up to 0.18 Å. That took 1 step for the interstitial and 1 step for the saddle.", "Of 80 candidate hops, the potential has a finished band for 65. The search dropped 8 of the 80 beforehand, for lying over about 5 eV halfway or for sliding to another resting place. With no correction for the cell's size, it has the limiting hop's top at 1.25 eV. The lowest hops that this calculation left to the potential are one from form A to form B, of 2.14 Å, with its top at 0.37 eV; one from form A to form B, of 2.34 Å, at 0.39 eV; one from form B to form C, in which 2 atoms move together, by 4.09 and 2.61 Å, at 1.46 eV. Those with no finished band include one from form A to form D, in which 2 atoms move, by 3.33 and 2.87 Å, whose roughly relaxed middle lies at 1.34 eV.", "The easiest path, which crosses the crystal along c, takes 0.50 eV with a size correction, by a calculation that rests partly on structures which only the potential relaxed.", "In the supercell the potential has 0.39 eV for the saddle that limits its own easiest path, and on the same structures, with no atom moved, a second potential, PET-OMat, has 0.31 eV.", "The remaining notes are on the crystal's structure and ground state.", "At its size, the gap in r²SCAN is typically 20 to 40% too narrow, by our tests, and can be under half the real one."]}, "run_times": {"this_property": ["The learned potential PET-MAD, relaxations and nudged elastic bands for an interstitial's hops, then single points of the smaller cell in PET-OMat (49 atoms, at least 65 paths, minima and saddles relaxed again with 289 atoms): 2.7 h on 16 vCPUs (AMD EPYC).", "The learned potential PET-MAD, finite-difference Hessian to precondition DFT's steps, 32 runs (49 atoms): 26 to 52 s each on 4 vCPUs, summing to 18 min.", "r²SCAN single point, 100 runs (49 atoms, 4 k-points, spin-polarised): 13 to 89 s each on 16 vCPUs, summing to 52 min.", "Together these used 59 vCPU-hours."]}}